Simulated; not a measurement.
{"formula": "Pa2IBr8", "space_group": "C2/m", "property": "Bader charges", "method": {"name": "r²SCAN+rVV10, with Bader's analysis of the density", "program": "our DFT code", "known_error": "In our tests on over 100 crystals, our DFT code's and VASP's mean charges of an element differed by 0.01 e in the median, and by about 0.3 e at most, in perchlorates, where our DFT code's match a calculation with all the electrons."}, "notes": ["Sites are numbered by element in the order of the structure's list, and are given only where an element's atoms differ by 0.05 e or more.", "A Bader charge is not an oxidation state: in a salt it's usually smaller, and in an alloy it also counts how the atoms share the space.", "Our own script averages the atoms' charges, and gives any maximum of the density on a bond between two like atoms of a non-metal or metalloid to those atoms.", "The values leave out spin–orbit coupling.", "The remaining notes are on the crystal's structure and ground state.", "Few compounds of Pa have been made, so a missing competing phase is likelier than usual.", "A partly filled 5f shell has several states in r²SCAN, and a calculation can end in one that is up to 0.1 eV per atom above the lowest, with another gap and another ranking of the magnetic orders.", "r²SCAN puts the filled 5f levels of protactinium too high and the empty ones too low, so the real gap may be much wider than r²SCAN's, as it was by 1.5 to 2 eV in our tests of three dioxides.", "r²SCAN+rVV10 can choose the wrong magnetic order, or give one to a crystal that really has none."], "caution": "The crystal's structure or ground state is in some doubt; see the notes after the results.", "structure": {"cell": {"a": 7.856, "b": 12.035, "c": 9.558, "beta": 99.05}, "sites": [["Pa", "4i", 0.1316, 0, 0.711], ["I", "2a", 0, 0, 0], ["Br", "4i", 0.2191, 0, 0.4347], ["Br", "4i", 0.4653, 0, 0.812], ["Br", "8j", 0.119, 0.2212, 0.7076]], "relaxed_in": "r²SCAN+rVV10", "starting_structure": "a calculated one from the Alexandria database"}, "values": {"mean_charges_e": {"Pa": 2.33, "I": -0.53, "Br": -0.52}, "charges_of_unlike_sites_e": {"Br1": -0.56, "Br2": -0.51, "Br3": -0.5}, "mean_basin_volumes_Å3": {"Pa": 20.2, "I": 52.7, "Br": 39.9}}, "ground_state": {"method": "r²SCAN+rVV10", "program": "our DFT code", "energy_above_hull_meV_per_atom": 80, "magnetic_order": "ferromagnetic", "kind_of_order_is_decided_in_this_method": false}, "notes_on_the_results": {"notes": ["The basins leave out 8% of the cell, where the density is under 0.001 electrons per bohr³.", "The remaining notes are on the crystal's structure and ground state.", "The crystal's relaxation moved far from the starting structure.", "The ground state's moments on protactinium are the spins alone, without the orbital moments that spin–orbit coupling brings. The real moments on protactinium, and their order, may be quite different, or they may vanish.", "The magnetic order is undecided, since the lowest states are too close to rank with confidence."]}, "run_times": {"this_property": ["Our DFT code, r²SCAN+rVV10 single point with Bader charges (11 atoms, 96 k-points, spin-polarised): 66 s on 16 vCPUs (Intel Xeon)."]}}